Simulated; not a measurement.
{"formula": "Co3Ni3Cu", "space_group": "P6_3/m", "property": "electric field gradients and quadrupole couplings", "method": {"name": "r²SCAN", "program": "our DFT code", "known_error": "In our tests on 74 crystals, none a known magnet or with a U, 83 quadrupole couplings lay typically 10% from the measured ones, but small ones can be far off, and in four salts with nearly degenerate d orbitals Fe's Mössbauer splittings were mostly 1.6 to 3 times too large."}, "notes": ["The gradients are for atoms at rest. Vzz is the tensor's principal value of largest size. A coupling is the size of eQVzz/h, for the isotope's tabulated quadrupole moment Q (Stone, IAEA, INDC(NDS)-0833, 2021).", "The gradient at Ni is less sure than the known error says. In our repeats of gradients over 0.3 × 10²¹ V/m² that passed our other checks, our DFT code's and VASP's sizes differed by over a quarter at 17 of 48 sites of Ni and 12 of 44 of Ir, against 4% of all others.", "The gradients are those of the magnetic state, whose order, uneven filling of the orbitals or slight distortion can give a site a gradient or an asymmetry that the structure's symmetry forbids. Where it makes a site's atoms differ, the largest is given. An NQR line leaves out the hyperfine field of that order, which would split it.", "The remaining notes are on the crystal's structure and ground state.", "r²SCAN puts the magnetic metals Cr, Fe and Co too low in energy beside many of their compounds, so one that has been made can seem unstable, most of all where that element is among its competing phases.", "r²SCAN can give a metal moments that are too large, or that the real one lacks, and can choose the wrong order."], "caution": "Some of these results are doubtful; see the notes after them.", "values": {"sites": {"Co": {"Vzz_1e21_V_per_m2": -1.75, "asymmetry": 0.2, "isotope": "59Co", "quadrupole_coupling_size_MHz": 17.8, "highest_NQR_line_MHz": 3.79}, "Ni": {"Vzz_1e21_V_per_m2": 1.34, "asymmetry": 0.55, "isotope": "61Ni", "quadrupole_coupling_size_MHz": 5.25, "highest_NQR_line_MHz": 2.75}, "Cu": {"Vzz_1e21_V_per_m2": -0.19, "asymmetry": 0.0, "Vzz_axis": "along c", "isotope": "63Cu", "quadrupole_coupling_size_MHz": 0.994, "highest_NQR_line_MHz": 0.497}}}, "structure": {"cell": {"a": 6.566, "c": 4.031}, "sites": [["Co", "6h", 0.4792, 0.0966, 0.25], ["Ni", "6h", 0.0488, 0.8129, 0.25], ["Cu", "2c", "1/3", "2/3", 0.25]], "relaxed_in": "r²SCAN", "starting_structure": "a calculated one from the Alexandria database"}, "ground_state": {"method": "r²SCAN", "program": "our DFT code", "energy_above_hull_meV_per_atom": 84, "magnetic_order": "ferromagnetic"}, "notes_on_the_results": {"notes": ["At Cu, a coarser mesh of k-points changes the gradient by 8%.", "By Löwdin's projections, Cu's d orbitals hold 9.71 electrons, and dxy + dx²−y² − (dxz + dyz)/2 − dz² is +0.02, with z along the axis of Vzz. These counts move charge from anions to cations, so they compare only between sites with like neighbours, and to about 0.03 electron. A positive imbalance makes Vzz more positive, but uneven p orbitals, which aren't counted, often outweigh it.", "At Co and Ni, a coarser mesh of k-points may change the gradient by up to a quarter, or by 0.04 × 10²¹ V/m² where it is small."]}, "run_times": {"this_property": ["Our DFT code, r²SCAN single point with electric field gradients, 2 runs (14 atoms, spin-polarised): 90 s (768 k-points) and 3.5 min (1,600 k-points) on 16 vCPUs (Intel Xeon).", "Our DFT code, r²SCAN single point (14 atoms, 768 k-points, spin-polarised): 1.9 min on 16 vCPUs (Intel Xeon).", "Together these used 1.8 vCPU-hours."]}}